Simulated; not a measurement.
{"formula": "CuS2O7", "space_group": "P-1", "property": "refractive index and optical absorption", "method": {"name": "r²SCAN by independent particles, moved to HSE06's gap, without excitons, local fields, phonons or spin–orbit coupling", "program": "dft", "known_error": "We have no test on magnets, and in our tests on 54 other crystals with direct gaps over 1.2 eV, it missed the refractive index measured below the gap by 3% on average."}, "notes": ["The onsets share the error of HSE06's gap. In our tests on nine magnetic oxides of copper, HSE06's gap was always wider than the measured one, by 1.4 eV on average.", "The remaining notes are on the crystal's structure and ground state.", "r²SCAN can choose the wrong magnetic order, or give one to a crystal that really has none."], "caution": "Some of these results are doubtful; see the notes after them.", "values": {"refractive_index_at_long_wavelengths": 1.6, "electronic_permittivity": 2.56, "refractive_index_at_589_nm": 1.62, "refractive_index_at_589_nm_by_polarisation": {"at 42° from a": 1.57, "at 27° from b": 1.61, "at 43° from c": 1.67}, "birefringence_at_long_wavelengths": 0.089, "birefringence_at_589_nm": 0.105, "abbe_number": 43, "onset_of_direct_absorption_at_1_per_μm_eV": 4.26, "onset_above_band_gap_eV": 0.01, "onset_of_direct_absorption_at_10_per_μm_eV": 4.9, "direct_absorption_at_589_nm_per_μm": 0, "efficiency_of_an_ideal_solar_cell_0.5_μm_thick_by_direct_absorption_percent": 0.0}, "structure": {"cell": {"a": 5.047, "b": 6.774, "c": 8.173, "alpha": 88.65, "beta": 89.54, "gamma": 78.04}, "sites": [["Cu", "1a", 0, 0, 0], ["Cu", "1h", 0.5, 0.5, 0.5], ["S", "2i", 0.0448, 0.6339, 0.7415], ["S", "2i", 0.3718, 0.2474, 0.8136], ["O", "2i", 0.0791, 0.2028, 0.1536], ["O", "2i", 0.1444, 0.4676, 0.332], ["O", "2i", 0.1634, 0.1262, 0.8197], ["O", "2i", 0.2229, 0.4736, 0.8715], ["O", "2i", 0.2465, 0.6919, 0.6304], ["O", "2i", 0.4164, 0.8056, 0.0686], ["O", "2i", 0.4533, 0.2697, 0.6438]], "relaxed_in": "r²SCAN", "starting_structure": "a guess, made by putting other elements into another crystal's structure, and relaxing or resizing it with learned potentials"}, "ground_state": {"method": "r²SCAN", "program": "dft", "energy_above_hull_meV_per_atom": 0, "magnetic_order": "antiferromagnetic"}, "notes_on_the_results": {"notes": ["Every transition is moved up by 2.80 eV, which makes the least direct gap 4.26 eV, as in HSE06. That is also its band gap, to within 0.02 eV.", "The transition across r²SCAN's least direct gap is forbidden or nearly so: its Kane energy 2|p|²/m is under 0.01 eV. No transition at that point up to 3.0 eV higher has a mean Kane energy of 1 eV.", "Some polarisation reaches 1 per μm at 4.26 eV, but from 4.45 to 4.69 eV none does, and only at 5.02 eV do they all. The first polarisation lies at 15° from a and the last at 38° from a, 52° apart. In between, the strongest absorption falls back to 0.00 per μm, at 4.57 eV.", "Up to 11 eV, the mean ε₂, smoothed, has peaks of 1.1 at 5.0 eV, 1.5 at 5.5 eV, 0.38 at 7.4 eV and 0.38 at 9.4 eV.", "The shift exceeds the gap that it corrects, so the strength of the absorption near the edge is uncertain. Where that absorption is strong, the index is uncertain too, even at long wavelengths. In a magnet one shift for all transitions is crude, and those within an ion's own shell, which colour many such crystals, are missing. Local fields, which are strong in a molecule or a molecular ion, would lower the index most along its bonds, and can halve the birefringence.", "A weaker band lies below the main absorption, and the onset at 1 per μm may be either's.", "The remaining notes are on the crystal's structure and ground state.", "Without a U, the gap in r²SCAN of a compound with moments on an open d shell can be several times too narrow."]}, "run_times": {"this_property": ["HSE06 single point with band energies (40 atoms, 16 k-points, bands at 5 k-points, spin-polarised): 2.3 min on 32 vCPUs (AMD EPYC).", "r²SCAN single point with independent-particle optics, 2 runs (40 atoms, 90 k-points, spin-polarised): 74 s (1 k-point for the optics, 51 empty bands) and 54 min (118 empty bands) on 16 vCPUs (AMD EPYC).", "Together these used 16 vCPU-hours."]}}